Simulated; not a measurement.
{"material": "amorphous Sc₀.₉Al₀.₁O₁.₅ on GaAs", "family": "amorphous insulators on silicon, germanium and other cubic channels", "design": {"channel": "GaAs", "host": "Sc", "guest": "Al", "share": 0.1, "nitrogen": 0}, "what": "one cell of amorphous Sc₀.₉Al₀.₁O₁.₅", "formula": "Al4Sc38O63", "method": "Quenched from the melt with the learned potential PET-MAD, which also gave the vibrations, and relaxed with its cell in r²SCAN (our DFT code). The gap with vibrations is from one snapshot, so its difference from the gap at rest is noisy. A gap is at Γ. It passes over one filled level for every 20 anions, and up to as many empty ones that are spread over fewer than ten atoms. Our DFT code is version 0.2.0, and VASP is version 6.6.1, in our patched build r10. PET-MAD gives forces in two ways, as the gradient of its energy and by a quicker direct prediction, which needn't agree with it. This cell was quenched with the gradient, and the glasses in the method's own check against measurements with the direct forces. The optical permittivity is from r²SCAN in VASP.", "check_against_measurements": {"summary": "This method failed its check, against internal photoemission from one group on 12 channels and photoemission from seven groups on silicon. Between channels, a change in the insulator's conduction edge over the channel's valence edge was 0.68 eV off (root mean square), where 0.5 was allowed and predicting no change gives 0.70. A change of insulator was 0.69 eV off for electrons, against 0.64, and 0.87 for holes, against 0.92. Without silica, both were about twice as far off as predicting no change. Against internal photoemission, the conduction edges of insulators other than silica lay 0.5 eV too low on silicon, on average, and 0.5 eV too high on germanium. Barriers for holes were 0.7 eV too high on average, and Al₂O₃'s and HfO₂'s on silicon 0.9 to 2.3 eV too high. Nine of the alloy channels weren't compared, SiGe among them. The channel's gap, which the barrier for electrons subtracts, is unchecked, as are the density, the permittivity and the bonds.", "properties": {}}, "caveats": ["By our own rule, a cell is partly crystallised if its cations' strongest Bragg peak is over half a perfect crystal's. Glassy ones have 0.15 to 0.4 of it, and some lie between.", "The hybrid's gaps of these glasses can miss those of real films by about 2 eV either way. Silica's is 9.9 eV against a measured 8.9 (Afanas'ev and Stesmans, 2000)."], "quench_ps": 13.8, "partly_crystallised": false, "density_g_cm3": 3.485, "optical_permittivity_zz": 3.941, "gap_ev": {"r2scan": 4.368, "hse06": 5.506, "dielectric_dependent_pbe0": 6.289, "dielectric_dependent_pbe0_with_vibrations": 6.127}, "cations": {"Al": {"anions_around": 4.5, "median_bond_angstrom": 1.802}, "Sc": {"anions_around": 5.711, "median_bond_angstrom": 2.098}}, "largest_force_left_ev_angstrom": 0.017, "structure_from_learned_potential": {"lattice_angstrom": [[11.044, 0.0, 0.0], [0.0, 11.044, 0.0], [0.0, 0.0, 11.044]], "sites_fractional": [["Sc", 0.6098, 0.764, 0.2878], ["O", 0.0212, 0.3449, 0.5353], ["Sc", 0.052, 0.5459, 0.8882], ["Sc", 0.5255, 0.4669, 0.6546], ["Al", 0.9668, 0.0519, 0.9258], ["Sc", 0.9492, 0.208, 0.2145], ["O", 0.0077, 0.1871, 0.8402], ["Sc", 0.3873, 0.1647, 0.0689], ["Sc", 0.1457, 0.0238, 0.1225], ["O", 0.9823, 0.6273, 0.2893], ["Sc", 0.1944, 0.4074, 0.1037], ["O", 0.3618, 0.5077, 0.0532], ["O", 0.7126, 0.787, 0.1386], ["O", 0.6146, 0.0779, 0.785], ["O", 0.5544, 0.5737, 0.2502], ["O", 0.695, 0.9109, 0.3403], ["O", 0.5388, 0.5628, 0.5053], ["Sc", 0.5032, 0.2197, 0.4653], ["O", 0.3431, 0.7055, 0.5908], ["O", 0.0891, 0.4971, 0.7092], ["Sc", 0.8941, 0.4924, 0.1505], ["Sc", 0.1837, 0.214, 0.8818], ["O", 0.7371, 0.6726, 0.4136], ["Al", 0.949, 0.7908, 0.7569], ["Sc", 0.8132, 0.9453, 0.1909], ["O", 0.4695, 0.8309, 0.1747], ["Sc", 0.0735, 0.9585, 0.3972], ["O", 0.6906, 0.0285, 0.0958], ["O", 0.2048, 0.5256, 0.4766], ["O", 0.8282, 0.0611, 0.6341], ["O", 0.3634, 0.2041, 0.8795], ["O", 0.782, 0.5803, 0.0319], ["Sc", 0.2456, 0.0952, 0.5655], ["O", 0.3428, 0.8929, 0.7724], ["Sc", 0.8635, 0.2904, 0.8957], ["O", 0.8964, 0.464, 0.8447], ["Sc", 0.7853, 0.009, 0.4549], ["Sc", 0.3312, 0.8789, 0.2896], ["Sc", 0.4897, 0.4085, 0.178], ["O", 0.4597, 0.797, 0.4077], ["O", 0.0668, 0.5479, 0.0765], ["O", 0.5546, 0.3457, 0.3444], ["Sc", 0.7068, 0.5098, 0.8747], ["Sc", 0.2276, 0.2228, 0.297], ["O", 0.0988, 0.7819, 0.7072], ["Sc", 0.0277, 0.4728, 0.3983], ["O", 0.648, 0.1238, 0.4915], ["O", 0.9377, 0.8114, 0.1042], ["Sc", 0.6944, 0.189, 0.6593], ["O", 0.181, 0.3991, 0.9178], ["O", 0.9291, 0.8539, 0.4149], ["O", 0.8186, 0.7977, 0.6673], ["O", 0.8988, 0.3245, 0.077], ["Sc", 0.4149, 0.875, 0.5656], ["Sc", 0.9845, 0.1812, 0.648], ["O", 0.1819, 0.2151, 0.6895], ["O", 0.3445, 0.4437, 0.6838], ["O", 0.5607, 0.8039, 0.6654], ["Sc", 0.203, 0.3732, 0.5945], ["Sc", 0.373, 0.6262, 0.424], ["Sc", 0.3703, 0.6928, 0.0903], ["O", 0.8404, 0.2947, 0.6869], ["O", 0.809, 0.1081, 0.9028], ["O", 0.5175, 0.5466, 0.8221], ["Sc", 0.3415, 0.4803, 0.8656], ["Sc", 0.1924, 0.8458, 0.8645], ["O", 0.4188, 0.06, 0.6084], ["O", 0.9434, 0.5925, 0.5237], ["O", 0.2157, 0.7792, 0.033], ["O", 0.3207, 0.061, 0.2117], ["O", 0.536, 0.2629, 0.0829], ["Sc", 0.9094, 0.4625, 0.6547], ["O", 0.4839, 0.0325, 0.9803], ["Sc", 0.7608, 0.9516, 0.781], ["Al", 0.8234, 0.7403, 0.0109], ["O", 0.9433, 0.9328, 0.8258], ["Sc", 0.6415, 0.1517, 0.9744], ["O", 0.193, 0.2116, 0.0722], ["Sc", 0.0865, 0.726, 0.1633], ["O", 0.946, 0.697, 0.8859], ["O", 0.2646, 0.6426, 0.8268], ["O", 0.9647, 0.0648, 0.0888], ["Sc", 0.1864, 0.6376, 0.6445], ["O", 0.2975, 0.2404, 0.4654], ["O", 0.2884, 0.6863, 0.265], ["Sc", 0.5858, 0.8802, 0.0344], ["O", 0.5554, 0.3004, 0.6135], ["O", 0.8334, 0.4367, 0.3141], ["O", 0.146, 0.0145, 0.932], ["O", 0.3337, 0.3341, 0.2087], ["Sc", 0.6892, 0.6951, 0.5958], ["O", 0.0915, 0.1093, 0.2857], ["O", 0.4756, 0.7539, 0.9543], ["Al", 0.898, 0.6981, 0.4094], ["O", 0.2604, 0.9386, 0.4578], ["O", 0.7201, 0.5365, 0.6833], ["Sc", 0.4357, 0.0569, 0.7993], ["O", 0.1456, 0.8824, 0.2437], ["O", 0.6863, 0.3341, 0.8937], ["O", 0.8588, 0.0892, 0.3145], ["Sc", 0.4421, 0.7258, 0.7872], ["O", 0.7255, 0.828, 0.911], ["O", 0.087, 0.3557, 0.2609], ["Sc", 0.6627, 0.4925, 0.3722], ["O", 0.0662, 0.0643, 0.5403]]}, "structure_after_r2scan": {"lattice_angstrom": [[10.971, 0.093, -0.084], [0.093, 11.007, -0.027], [-0.084, -0.027, 11.147]], "sites_fractional": [["Sc", 0.6098, 0.7656, 0.2876], ["O", 0.0203, 0.3445, 0.5357], ["Sc", 0.0497, 0.545, 0.8884], ["Sc", 0.5247, 0.4712, 0.6528], ["Al", 0.969, 0.0513, 0.9261], ["Sc", 0.9476, 0.209, 0.2149], ["O", 0.0072, 0.1853, 0.839], ["Sc", 0.3887, 0.1664, 0.071], ["Sc", 0.1477, 0.0267, 0.1212], ["O", 0.9823, 0.6265, 0.29], ["Sc", 0.1952, 0.4072, 0.1021], ["O", 0.3629, 0.506, 0.0543], ["O", 0.7135, 0.7868, 0.1396], ["O", 0.6125, 0.0788, 0.785], ["O", 0.5573, 0.5741, 0.2458], ["O", 0.6952, 0.9128, 0.339], ["O", 0.537, 0.5609, 0.501], ["Sc", 0.503, 0.2252, 0.4609], ["O", 0.3411, 0.7062, 0.589], ["O", 0.0874, 0.4958, 0.7105], ["Sc", 0.8962, 0.4936, 0.1507], ["Sc", 0.1832, 0.2161, 0.8818], ["O", 0.7357, 0.673, 0.4119], ["Al", 0.9487, 0.7889, 0.7578], ["Sc", 0.8148, 0.9434, 0.1911], ["O", 0.4679, 0.8333, 0.1764], ["Sc", 0.0674, 0.9648, 0.3912], ["O", 0.6924, 0.0296, 0.0953], ["O", 0.2035, 0.5237, 0.4783], ["O", 0.8267, 0.0596, 0.6359], ["O", 0.3641, 0.2086, 0.8818], ["O", 0.783, 0.5806, 0.0297], ["Sc", 0.2444, 0.096, 0.5623], ["O", 0.3422, 0.8912, 0.7774], ["Sc", 0.8637, 0.2898, 0.8977], ["O", 0.896, 0.461, 0.843], ["Sc", 0.7864, 0.0078, 0.4553], ["Sc", 0.3304, 0.8815, 0.2911], ["Sc", 0.4921, 0.409, 0.1763], ["O", 0.4602, 0.797, 0.4092], ["O", 0.0663, 0.5482, 0.0761], ["O", 0.5575, 0.3469, 0.3426], ["Sc", 0.7076, 0.5106, 0.8732], ["Sc", 0.2297, 0.2262, 0.2964], ["O", 0.099, 0.7751, 0.7122], ["Sc", 0.0275, 0.4711, 0.3994], ["O", 0.6458, 0.1234, 0.4908], ["O", 0.9379, 0.8101, 0.1026], ["Sc", 0.6912, 0.1887, 0.6593], ["O", 0.1821, 0.4007, 0.9176], ["O", 0.93, 0.8518, 0.4153], ["O", 0.8174, 0.7996, 0.6677], ["O", 0.9012, 0.3257, 0.076], ["Sc", 0.4139, 0.873, 0.567], ["Sc", 0.9823, 0.1793, 0.6489], ["O", 0.1817, 0.2132, 0.6901], ["O", 0.3412, 0.4502, 0.6842], ["O", 0.559, 0.7984, 0.6673], ["Sc", 0.2023, 0.3712, 0.5958], ["Sc", 0.3702, 0.6273, 0.4253], ["Sc", 0.3719, 0.6914, 0.0936], ["O", 0.8375, 0.2948, 0.6837], ["O", 0.8097, 0.1075, 0.9018], ["O", 0.5189, 0.545, 0.823], ["Sc", 0.3464, 0.4767, 0.8677], ["Sc", 0.1918, 0.8432, 0.8667], ["O", 0.4152, 0.0561, 0.6137], ["O", 0.938, 0.5896, 0.522], ["O", 0.2145, 0.7748, 0.0337], ["O", 0.3225, 0.063, 0.2126], ["O", 0.5386, 0.264, 0.0811], ["Sc", 0.9083, 0.4615, 0.6538], ["O", 0.4836, 0.0334, 0.9797], ["Sc", 0.7608, 0.9532, 0.7835], ["Al", 0.8222, 0.7406, 0.0095], ["O", 0.9463, 0.9303, 0.8282], ["Sc", 0.6415, 0.1518, 0.9723], ["O", 0.193, 0.2135, 0.0703], ["Sc", 0.0881, 0.7252, 0.1652], ["O", 0.9406, 0.6954, 0.8847], ["O", 0.2707, 0.6422, 0.828], ["O", 0.9655, 0.0669, 0.0878], ["Sc", 0.1922, 0.6315, 0.6503], ["O", 0.2983, 0.2418, 0.4658], ["O", 0.2875, 0.687, 0.2651], ["Sc", 0.584, 0.8813, 0.0377], ["O", 0.5525, 0.3038, 0.6107], ["O", 0.8352, 0.4335, 0.3109], ["O", 0.1474, 0.0146, 0.9341], ["O", 0.3376, 0.331, 0.2061], ["Sc", 0.6902, 0.6954, 0.5939], ["O", 0.0944, 0.1146, 0.2821], ["O", 0.4768, 0.751, 0.9599], ["Al", 0.8973, 0.6974, 0.4087], ["O", 0.2589, 0.9419, 0.4547], ["O", 0.7182, 0.5379, 0.6825], ["Sc", 0.4325, 0.0573, 0.8006], ["O", 0.144, 0.8859, 0.2414], ["O", 0.6857, 0.3342, 0.892], ["O", 0.8688, 0.0821, 0.3177], ["Sc", 0.4438, 0.7263, 0.7932], ["O", 0.7223, 0.8306, 0.9122], ["O", 0.0886, 0.3583, 0.2589], ["Sc", 0.664, 0.4932, 0.3699], ["O", 0.0633, 0.0659, 0.537]]}, "run_times": ["r²SCAN and HSE06 on the channel's crystal in our DFT code (8 atoms): 46 s on 16 vCPUs (Intel Xeon).", "melt and quench of the insulator on the channel with PET-MAD, 10 runs (235 atoms): 627 to 3,655 s each on 16 vCPUs (AMD EPYC, Intel Xeon).", "r²SCAN relaxation of the stack in our DFT code, 10 runs (235 atoms): 264 to 605 s each on 16 vCPUs (Intel Xeon).", "melt, quench and vibrations of the glass with PET-MAD, on its energy's gradient, 6 runs (105 atoms): 2,249 to 2,988 s each on 4 vCPUs (Intel Xeon).", "r²SCAN relaxation of the glass in our DFT code, 6 runs (105 atoms): 82 to 464 s each on 16 vCPUs (AMD EPYC, Intel Xeon).", "levels of the glass in our DFT code, once with HSE06 and twice with dielectric-dependent PBE0, 6 runs (105 atoms): 220 to 344 s each on 16 vCPUs (AMD EPYC)."]}